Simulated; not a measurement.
{"what": "the O 1s and Hf 4f XPS lines at a defect", "defect": "interstitial H", "place": "5.2 Å into the amorphous HfO₂ from interface 3, the second interface of SiO₂ with HfO₂", "stack": "HfO₂/SiO₂ on Si(110)", "series": ["XPS lines: interstitial H in a stack of HfO₂/SiO₂ on Si(110), by its depth at interface 3, the second interface of SiO₂ with HfO₂"], "model": "The clean cell has 290 atoms and is 10.9 × 11.5 Å in the plane. It repeats 15 Å of Si, 5 Å of amorphous SiO₂, 10 Å of amorphous HfO₂ and 5 Å of amorphous SiO₂, with no vacuum. The cell is a periodic stack of 15 Å of Si(110), at its own r²SCAN lattice in the plane, and 10 Å of amorphous HfO₂, of about 8.9 g/cm³, with 5 Å of amorphous SiO₂ between them on each side. The channel's two faces have 20 Si–O and 4 Si–H bonds. The film has just enough oxygen to close every shell. The learned potentials NEP89 and PET-MAD melted the film and cooled it over about 160 ps, with restraints that kept the faces' chosen bonds, the layers and a small dipole, and kept it from crystallising. It was chosen from several such quenches for a clean gap and a weak field in the channel, in r²SCAN. r²SCAN made and undid 24 defects in it, to let it settle, and relaxed its atoms and its period. A real interface has many local structures, and this is only one model.", "method": "XPS binding energies by ΔSCF in VASP 6.6.1, with plane waves to 420 eV and PAW potentials, in the screened hybrid HSE06, the meta-GGA r²SCAN and the GGA PBEsol, each self-consistent. A binding energy is the total energy with one core electron taken from one atom, less the ground state's, with the atoms held. The valence electrons relax about the hole. The hole is spherical and has no spin, and the other core electrons are frozen, so there are no multiplets, spin–orbit splittings, satellites or widths. The structures were relaxed beforehand in our DFT code's HSE06. The runs have the one k-point (¼, ¼, ¼). The electron leaves the cell, and the hole's periodic images are removed by this study's own solution of Komsa and Pasquarello's model, with the layers' calculated optical permittivities. That leaves a lone hole at its nearest interface, with the thick layer on each side going on for ever, and with any layer of under 8.5 Å between them as it is. No layer has free carriers. The defect has the lowest form that a search found near its site, from starts that were built by rule or proposed by learned potentials. It's named as it was built, and its bonds show what it became. Only a few of the added and near atoms have a hole. Most near ones were picked for a bond to an added atom or for the largest change of their potential in our DFT code, so they aren't typical. Each charge has the spin that a search for lower electronic states found in our DFT code, and keeps it with the hole. Of the charges that stayed at the defect, those given are up to three that HSE06 has lowest as the Fermi level crosses the gap of Si, with the one at its top, and the neutral one of a bare O vacancy. None under −4 was tried, and those over +4 only for some impurities and added protons. The defect's own images are removed by that model too, with static permittivities, and its cell is lined up with the clean stack at the far atoms. The PAW files are H, Hf_sv_GW, O and Si_GW. VASP's warning from BRMIX comes once, as a charged cell's run starts from neutral atoms' densities, and is harmless there. Where mixing didn't settle, a run went on by direct minimisation, and any error from FEXCP is that first try's.", "known_errors": "Against measurements, this study's HSE06 values (r²SCAN's at metals) were off on average by 0.32 eV (28.4%) in 55 shifts of atoms at interfaces or defects (with the right sign in 50 of the 51 of 0.3 eV or more), 0.33 eV (12.1%) in 16 shifts between layers (with the right sign in 16 of the 16 of 0.3 eV or more) and 0.42 eV (42% of a typical shift of 1 eV) in 38 lines counted from another element's or from a metal's Fermi level. Our marks are 25% with nine right signs in ten for each of the first two groups, and 0.5 eV for the third. By those, the first misses. Without GeO₂'s values, whose miss led us to change Ge's PAW file, the first group was 0.29 eV (26.6%) off, and the first misses. 49 more measured values have no calculated one. A measured peak's assignment to a bonding is itself often inferred, and some were measured on another shell, as Ga's and Ge's 3d. Of the shifts in the first two groups, O's 12 were 0.50 eV (32.1%) off. As a test of the frozen core, HSE06's shifts between gas molecules were set against all-electron ΔSCF in PySCF: O 1s was, on average over 15 shifts, 0.02 eV (1%) off; Hf 4f was, on average over 3 shifts, 0.29 eV (21%) too large. In r²SCAN, a cell of twice the area moved six shifts in three clean stacks by up to 0.04 eV (4% of a shift of 1 eV), and a 4 × 4 mesh of k-points by up to 0.01. A shift between two layers includes this model's interface dipole. Its error can only be judged from the band offsets, which have the functional's own error too. In our DFT code's HSE06 its barrier for holes from Si into amorphous SiO₂, as a mean over its interfaces, is 0.91 eV (20%) under the median of 4 laboratories' measurements. In our DFT code's HSE06 its barrier for holes from amorphous HfO₂ into amorphous SiO₂, as a mean over its interfaces, is 0.26 eV (25%) under the median of 2 laboratories' measurements. Over this study's defects the size checks average 0.02, 0.03 and 0.07 eV at charges 0, ±1 and ±2 (about 9, 3 and 6% of the initial-state changes), though far-reaching forms have none. At ±3 and ±4, where few have one, the correction for the defect's images averages 0.4 eV (25%). No higher charge has one, so those are the least sure. ", "notes": ["With the defect in charge +1, 10 bonds beyond the defect's own atoms have formed or broken, so the changes include a rearrangement of the stack.", "With the defect in charge −1, 4 bonds beyond the defect's own atoms have formed or broken, so the changes include a rearrangement of the stack.", "A hole and its periodic images can pull an empty level under the filled ones, and the lowest state then has electrons in that level, which sudden photoemission need not put there. Where that happened or was likely, or the run didn't settle, the value is instead that of the state which direct minimisation reaches from the ground state's orbitals, with no empty bands, of which VASP warns. That is so in HSE06, r²SCAN and PBEsol for Hf260 in the clean stack, Hf265 in the clean stack, Hf255 in the clean stack, Hf255 in charge +1 and Hf255 in charge −1, and in r²SCAN and PBEsol for O173 in charge +1.", "No value is given where the far atoms' levels don't move as a lone hole would move them, so that its images can't be removed. That is so in PBEsol for O244 in charge +1."], "conventions": "A shift is positive where the binding energy is higher, and counts from a layer's mean line in the clean stack: O 1s from that of the amorphous SiO₂ between interfaces 1 and 2 and Hf 4f from that of the amorphous HfO₂. A mean line is that of the layer's regular inner atoms, with their mean initial state and the mean screening of up to three of them. A shift's initial-state part is that of the core's Kohn–Sham level in the ground state, and its final-state part is the rest, which comes from how the hole is screened. Each binding energy is calculated as a difference from the same line in a gas, and put on an absolute scale by the measured O 1s at 539.9 eV in H₂O (as given in Huang, J. Chem. Theory Comput., 20, 7990, 2024). A shift uses no measured value. The valence edge of Si is its bulk's, at the layer's middle in the clean stack, in each functional's own bands, and a crystal's includes spin–orbit coupling. Its distance from this cell's last filled level is our DFT code's, with r²SCAN's for PBEsol. A measurement from the Fermi level is higher by that level's height over the edge. An IAO charge is an atom's charge in our DFT code's intrinsic atomic orbitals, in HSE06, without the hole. Atoms keep their numbers in the clean stack. A depth counts from the plane that divides two layers, which an interface's own atoms can lie on either side of. Interface 1 is the upper (110) face of Si under SiO₂. Interface 2 is the first interface of SiO₂ with HfO₂. Interface 3 is the second interface of SiO₂ with HfO₂. Interface 4 is the lower (110) face of Si under SiO₂. Added atoms follow the last. A change is an atom's binding energy with the defect, less its own in the clean stack. Places in Å count from the defect's centre, with z across the layers.", "mean_lines_of_the_clean_stack": [{"line": "O 1s", "layer": "amorphous SiO₂ between interfaces 1 and 2", "inner_atoms": 19, "of_which_a_hole_counts_in_the_mean": 3, "shift_eV": "the zero", "O 1s binding energy from the valence edge of Si, eV": {"HSE06": 531.88, "r²SCAN": 532.19, "PBEsol": 532.32}, "standard_deviation_of_their_initial_state_shifts_in_PBEsol_eV": 0.23, "slope_of_the_layer's_initial_state_shifts_along_z_in_PBEsol_eV_per_nm": 0.42, "part of the line that is screening by the other layers, in the continuum model, eV": -0.62}, {"line": "Hf 4f", "layer": "amorphous HfO₂", "inner_atoms": 14, "of_which_a_hole_counts_in_the_mean": 3, "shift_eV": "the zero", "Hf 4f binding energy from the valence edge of Si, less that of gaseous HfF₄ from the vacuum, eV": {"HSE06": -8.82, "r²SCAN": -8.5, "PBEsol": -8.36}, "standard_deviation_of_their_initial_state_shifts_in_PBEsol_eV": 0.22, "slope_of_the_layer's_initial_state_shifts_along_z_in_PBEsol_eV_per_nm": -0.18, "part of the line that is screening by the other layers, in the continuum model, eV": 0.01}, {"line": "O 1s", "layer": "amorphous HfO₂", "inner_atoms": 29, "of_which_a_hole_counts_in_the_mean": 3, "shift_eV": {"HSE06": -1.73, "r²SCAN": -1.76, "PBEsol": -1.64}, "O 1s binding energy from the valence edge of Si, eV": {"HSE06": 530.15, "r²SCAN": 530.42, "PBEsol": 530.68}, "standard_deviation_of_their_initial_state_shifts_in_PBEsol_eV": 0.32, "slope_of_the_layer's_initial_state_shifts_along_z_in_PBEsol_eV_per_nm": -0.18, "part of the line that is screening by the other layers, in the continuum model, eV": 0.01}, {"line": "O 1s", "layer": "amorphous SiO₂ between interfaces 3 and 4", "inner_atoms": 14, "of_which_a_hole_counts_in_the_mean": 3, "shift_eV": {"HSE06": -0.12, "r²SCAN": -0.11, "PBEsol": -0.07}, "O 1s binding energy from the valence edge of Si, eV": {"HSE06": 531.76, "r²SCAN": 532.08, "PBEsol": 532.25}, "standard_deviation_of_their_initial_state_shifts_in_PBEsol_eV": 0.2, "slope_of_the_layer's_initial_state_shifts_along_z_in_PBEsol_eV_per_nm": 0.2, "part of the line that is screening by the other layers, in the continuum model, eV": -0.55}], "the_same_atoms_in_the_clean_stack": [{"atom": "O244", "place": "4.7 Å into the amorphous HfO₂ from interface 3", "bonds_angstrom": {"Hf255": 2.003, "Hf276": 2.117, "Hf185": 2.208}, "bond_angles_degrees": [109, 113, 138], "iao_charge": -0.79, "O 1s shift, eV": {"HSE06": -1.47, "r²SCAN": -1.52, "PBEsol": -1.41}, "parts_of_PBEsol's_shift_eV": {"initial_state": -0.24, "final_state": -1.17}}, {"atom": "Hf255", "place": "4.0 Å into the amorphous HfO₂ from interface 3", "bonds_angstrom": {"O221": 1.88, "O244": 2.003, "O248": 2.086, "O187": 2.092, "O157": 2.102}, "iao_charge": 1.52, "Hf 4f shift, eV": {"HSE06": -0.39, "r²SCAN": -0.37, "PBEsol": -0.33}, "parts_of_PBEsol's_shift_eV": {"initial_state": -0.42, "final_state": 0.09}}, {"atom": "O173", "place": "3.0 Å into the amorphous HfO₂ from interface 3", "bonds_angstrom": {"Hf238": 1.881, "Hf218": 2.022}, "bond_angles_degrees": [135], "iao_charge": -0.73, "O 1s shift, eV": {"HSE06": -2.76, "r²SCAN": -2.75, "PBEsol": -2.58}, "parts_of_PBEsol's_shift_eV": {"initial_state": -1.41, "final_state": -1.17}}], "with_the_defect": [{"charge": "+1", "net_spin_moment_mu_B": 0, "Fermi levels at which our DFT code's HSE06 has it lowest of the charges that stayed at the defect, in eV over the valence edge of Si where that layer comes nearest, in a gap of 1.13 eV": [0.0, 0.61], "place": "5.2 Å into the amorphous HfO₂ from interface 3", "new_bonds_angstrom": {"O132–Hf234": 2.81, "O173–Hf255": 2.01, "Hf178–O204": 2.2, "Hf218–O290": 2.6, "O221–Hf285": 2.37, "Hf238–O240": 2.83, "O244–H291": 0.97}, "broken_bonds_angstrom": {"O157–Hf276": 3.3, "Hf195–O262": 3.22, "O244–Hf255": 3.18, "Hf259–O290": 3.14}, "atoms_with_a_hole": [{"atom": "O244", "which": "bonded to the added H", "place": "4.7 Å into the amorphous HfO₂ from interface 3", "bonds_angstrom": {"H291": 0.968, "Hf276": 2.149, "Hf185": 2.257}, "bond_angles_degrees": [92, 110, 112], "iao_charge": -0.81, "O 1s shift, eV": {"HSE06": -0.14, "r²SCAN": -0.2}, "change_eV": {"HSE06": 1.33, "r²SCAN": 1.32}}, {"atom": "Hf255", "which": "3.3 Å from the defect's centre", "place": "3.5 Å into the amorphous HfO₂ from interface 3", "bonds_angstrom": {"O173": 2.015, "O221": 2.029, "O157": 2.039, "O187": 2.083, "O248": 2.106}, "iao_charge": 1.58, "Hf 4f shift, eV": {"HSE06": 0.39, "r²SCAN": 0.33, "PBEsol": 0.29}, "parts_of_PBEsol's_shift_eV": {"initial_state": 0.3, "final_state": -0.01}, "change_eV": {"HSE06": 0.78, "r²SCAN": 0.7, "PBEsol": 0.62}, "parts_of_PBEsol's_change_eV": {"initial_state": 0.72, "final_state": -0.1}}, {"atom": "O173", "which": "5.2 Å from the defect's centre", "place": "3.2 Å into the amorphous HfO₂ from interface 3", "bonds_angstrom": {"Hf255": 2.015, "Hf238": 2.049, "Hf218": 2.282}, "bond_angles_degrees": [95, 110, 155], "iao_charge": -0.77, "O 1s shift, eV": {"HSE06": -1.27, "r²SCAN": -1.31, "PBEsol": -1.24}, "parts_of_PBEsol's_shift_eV": {"initial_state": -0.04, "final_state": -1.2}, "change_eV": {"HSE06": 1.49, "r²SCAN": 1.44, "PBEsol": 1.35}, "parts_of_PBEsol's_change_eV": {"initial_state": 1.37, "final_state": -0.02}}], "near_atoms_angstrom": {"H291": [0.0, 0.0, 0.0], "O244": [0.63, 0.55, 0.49], "O213": [0.54, -0.5, -1.81], "Hf185": [1.85, 0.95, -1.36], "Hf276": [1.71, -0.65, 1.92], "O187": [-2.61, 0.97, 0.03], "O149": [2.04, -2.06, 0.37], "O233": [0.06, -1.45, 2.76], "Hf255": [-1.93, 1.98, 1.72], "Hf253": [-0.81, -1.3, -2.91], "O193": [-1.35, 1.28, -2.72], "O226": [0.92, 2.7, -1.92], "O157": [-0.48, 1.53, 3.08], "O262": [3.18, 1.45, 0.1], "O248": [-2.6, 0.2, 2.61], "O158": [2.25, 1.26, 2.74], "O127": [-2.78, -2.44, 0.71], "O173": [-3.42, 3.3, 2.05]}, "PBEsol's initial-state changes of the near atoms' lines, with no hole, eV": {"O244 1s": 0.51, "O213 1s": 0.05, "Hf185 4f": 0.0, "Hf276 4f": 0.07, "O187 1s": 0.15, "O149 1s": 0.11, "O233 1s": 0.17, "Hf255 4f": 0.72, "Hf253 4f": 0.1, "O193 1s": 0.11, "O226 1s": 0.04, "O157 1s": 0.04, "O262 1s": -0.3, "O248 1s": 0.14, "O158 1s": 0.13, "O127 1s": 0.12}}, {"charge": "−1", "net_spin_moment_mu_B": 0, "Fermi levels at which our DFT code's HSE06 has it lowest of the charges that stayed at the defect, in eV over the valence edge of Si where that layer comes nearest, in a gap of 1.13 eV": [0.61, 1.13], "place": "3.7 Å into the amorphous HfO₂ from interface 3", "new_bonds_angstrom": {"O150–Hf238": 2.72, "Hf218–O251": 2.71, "O221–Hf224": 2.22, "Hf255–H291": 2.04, "Hf258–H291": 2.15}, "broken_bonds_angstrom": {"O174–Hf241": 2.85}, "atoms_with_a_hole": [{"atom": "O244", "which": "2.7 Å from the defect's centre", "place": "4.8 Å into the amorphous HfO₂ from interface 3", "bonds_angstrom": {"Hf255": 2.003, "Hf276": 2.132, "Hf185": 2.203}, "bond_angles_degrees": [109, 113, 139], "iao_charge": -0.77, "O 1s shift, eV": {"HSE06": -1.63, "r²SCAN": -1.66, "PBEsol": -1.5}, "parts_of_PBEsol's_shift_eV": {"initial_state": -0.28, "final_state": -1.22}, "change_eV": {"HSE06": -0.16, "r²SCAN": -0.14, "PBEsol": -0.09}, "parts_of_PBEsol's_change_eV": {"initial_state": -0.04, "final_state": -0.05}}, {"atom": "Hf255", "which": "bonded to the added H", "place": "4.0 Å into the amorphous HfO₂ from interface 3", "bonds_angstrom": {"O244": 2.003, "O221": 2.02, "H291": 2.038, "O248": 2.1, "O187": 2.128, "O157": 2.18}, "iao_charge": 1.5, "Hf 4f shift, eV": {"HSE06": -0.28, "r²SCAN": -0.26, "PBEsol": -0.21}, "parts_of_PBEsol's_shift_eV": {"initial_state": -0.14, "final_state": -0.07}, "change_eV": {"HSE06": 0.1, "r²SCAN": 0.11, "PBEsol": 0.12}, "parts_of_PBEsol's_change_eV": {"initial_state": 0.28, "final_state": -0.16}}, {"atom": "O173", "which": "3.4 Å from the defect's centre", "place": "3.2 Å into the amorphous HfO₂ from interface 3", "bonds_angstrom": {"Hf238": 1.891, "Hf218": 2.062}, "bond_angles_degrees": [132], "iao_charge": -0.74, "O 1s shift, eV": {"HSE06": -2.84, "r²SCAN": -2.81, "PBEsol": -2.62}, "parts_of_PBEsol's_shift_eV": {"initial_state": -1.36, "final_state": -1.26}, "change_eV": {"HSE06": -0.08, "r²SCAN": -0.06, "PBEsol": -0.04}, "parts_of_PBEsol's_change_eV": {"initial_state": 0.05, "final_state": -0.09}}], "near_atoms_angstrom": {"H291": [0.0, 0.0, 0.0], "Hf255": [-0.93, -1.79, -0.32], "Hf258": [1.27, -0.1, 1.73], "O157": [0.14, -1.84, 1.58], "O279": [-0.3, 1.35, 2.1], "O221": [-2.03, -0.64, -1.55], "O244": [0.86, -2.32, -1.05], "O191": [1.92, 1.74, 0.92], "O131": [-0.74, 1.46, -2.42], "Hf285": [0.07, 2.93, 0.59], "Hf218": [-2.52, 1.34, -1.29], "O204": [-1.73, 2.7, -0.09], "O158": [2.69, -1.56, 1.18], "O173": [-3.27, 0.72, 0.53], "O226": [1.18, -0.3, -3.48], "O248": [-2.13, -2.88, 1.02], "Hf276": [1.93, -3.39, 0.45]}, "PBEsol's initial-state changes of the near atoms' lines, with no hole, eV": {"Hf255 4f": 0.28, "Hf258 4f": -0.29, "O157 1s": -0.14, "O279 1s": -0.23, "O221 1s": 0.1, "O244 1s": -0.04, "O191 1s": -0.16, "O131 1s": 0.04, "Hf285 4f": -0.25, "Hf218 4f": -0.06, "O204 1s": -0.44, "O158 1s": -0.17, "O173 1s": 0.05, "O226 1s": 0.0, "O248 1s": -0.06, "Hf276 4f": 0.03}}], "agreement_of_the_functionals_on_the_changes": {"margin": 0.1, "all methods": {"on_each_atom's_sign": {"agree": 3, "disagree": 0, "too_close_to_tell": 3}, "on_each_pair's_order": {"agree": 14, "disagree": 0, "too_close_to_tell": 1}}, "r²SCAN against HSE06": {"on_each_atom's_sign": {"agree": 4, "disagree": 0, "too_close_to_tell": 2}, "on_each_pair's_order": {"agree": 14, "disagree": 0, "too_close_to_tell": 1}, "mean_difference": -0.015, "mean_absolute_difference_as_percent_of_the_mean_size": 4.8, "mean_absolute_difference_in_changes_between_atoms_as_percent_of_their_mean_size": 5.5}, "PBEsol against HSE06": {"on_each_atom's_sign": {"agree": 2, "disagree": 0, "too_close_to_tell": 3}, "on_each_pair's_order": {"agree": 9, "disagree": 0, "too_close_to_tell": 1}, "mean_difference": -0.034, "mean_absolute_difference_as_percent_of_the_mean_size": 16.5, "mean_absolute_difference_in_changes_between_atoms_as_percent_of_their_mean_size": 15.4}}, "median minutes for one hole on 32 CPUs, with each functional starting from the last one's orbitals": {"PBEsol": 9.0, "r²SCAN": 9.0, "HSE06": 59.2}, "run_times": ["single points of the ground state in VASP, in PBEsol, then r²SCAN, then HSE06, 3 runs (290 to 291 atoms): 3,819 to 6,382 s each on 32 vCPUs (AMD EPYC).", "single points with a core hole in VASP, in PBEsol, then r²SCAN, then HSE06, 15 runs (290 to 291 atoms): 3,045 to 10,576 s each on 32 vCPUs (AMD EPYC, Intel Xeon).", "single points with a core hole and no empty bands in VASP, from PBEsol's ground state, in PBEsol, then r²SCAN, then HSE06, 5 runs (290 to 291 atoms): 10,421 to 38,383 s each on 32 vCPUs (AMD EPYC, Intel Xeon).", "single points with a core hole and no empty bands in VASP, from PBEsol's ground state, in PBEsol, then r²SCAN (291 atoms): 1,016 s on 32 vCPUs (Intel Xeon)."]}